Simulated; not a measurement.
{"formula": "LaMn4Sn6", "space_group": "I-42m", "property": "magnetic ground state among collinear orders", "method": {"name": "r²SCAN", "program": "dft", "known_error": "On metals of V to Ni other than oxides and halides in our tests, it told rightly whether a magnet has a net moment or is an antiferromagnet in 82 of 96, made strong magnets' net moments 14% too large on average, and gave moments to 13 of 22 that have no magnetic order. Its competing phases and elements may have used any of our builds. Put on one zero, their energies agreed within 0.13 meV per atom in nine of ten, but about one magnetic run in fifty ended in another state."}, "notes": ["The moments are spins alone, and a site's is that within a sphere whose radius is about 0.4 of its atom's shortest bond.", "A label such as Sn2 counts that element's sites, in the structure's order.", "The values with spin–orbit coupling rest on a further run, with no atom moved and the spins started along c. All the others leave it out.", "r²SCAN puts grey tin, the reference for Sn, about 0.1 eV per atom too far below white tin, the metal (against the real difference in Mehl et al., arXiv:2010.07168). So a metal's formation energy can be about 0.1 eV too high for each Sn atom, as our fit to measured intermetallics also finds, with a wide scatter. That changes its energy above the hull only where elemental Sn is a competing phase.", "Plain r²SCAN's moments in the antiferromagnetic metals that we tested were about right where the measured ones are large, but 1 to 2 μB too high where those are about 2 μB or less. Plain r²SCAN also gives moments, small or large, to many metals that have no magnetic order.", "r²SCAN's large moments on Mn made several metals' volumes over 5% too large in our tests."], "caution": "Some of these results are doubtful; see the notes after them.", "structure": {"cell": {"a": 7.106, "c": 9.76}, "sites": [["La", "2a", 0, 0, 0], ["Mn", "8i", 0.1483, 0.1483, 0.4196], ["Sn", "4c", 0, 0.5, 0], ["Sn", "8i", 0.2017, 0.2017, 0.7024]], "relaxed_in": "r²SCAN", "starting_structure": "a guess, made by putting other elements into a known structure and scaling its cell"}, "values": {"magnetic_order": "antiferromagnetic", "kind_of_order_is_decided_in_this_method": true, "net_moment_μB_per_formula_unit": 0.0, "site_moments_μB": {"La": [0.03, -0.03], "Mn": [3.38, -3.38], "Sn2": [0.09, -0.09, 0.02, -0.02]}, "with_spin_orbit": {"sizes_of_spin_moments_μB": {"Mn": 3.38}}, "without_it_on_the_same_k_points": {"sizes_of_spin_moments_μB": {"Mn": 3.38}}, "list_of_orders": [{"order": "the ground state's order (spins opposed in none of the Mn–Mn pairs at 2.64 Å, none at 2.97 Å and half at 5.10 Å)", "energy_meV_per_magnetic_atom": -62}, {"order": "spins opposed in none of the Mn–Mn pairs at 2.64 Å, none at 2.97 Å and all at 5.10 Å", "energy_meV_per_magnetic_atom": -31}, {"order": "spins opposed in all of the Mn–Mn pairs at 2.64 Å, none at 2.97 Å and all at 5.10 Å", "energy_meV_per_magnetic_atom": -21}, {"order": "spins opposed in all of the Mn–Mn pairs at 2.64 Å, none at 2.97 Å and half at 5.10 Å", "energy_meV_per_magnetic_atom": -15.1}, {"order": "parallel spins", "energy_meV_per_magnetic_atom": 0}]}, "ground_state": {"method": "r²SCAN", "program": "dft", "energy_above_hull_meV_per_atom": 97}, "notes_on_the_results": {"notes": ["By their coarse meshes of k-points, the list's energies can be several meV off.", "Spins are parallel out to 2.98 Å, and opposed in half of the Mn–Mn pairs at 5.07 Å and in all at 5.24 Å. The spins form (110) layers 1.5 to 2.0 Å apart, three up and three down.", "This is the lowest state found from ten collinear starts. The list's distances and energies, per Mn, are from rougher runs with fewer k-points, on the structure relaxed from parallel spins. With the two compared states relaxed and with the full k-points, this state lies 75 meV per Mn below parallel spins. The list leaves out further states, from −14.3 up.", "In its magnetic order, a distortion strains the crystal by up to 0.4% and shifts atoms by up to 0.02 Å, which is averaged out in the structure that is given."]}}